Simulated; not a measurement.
{"formula": "NbPtGa", "space_group": "P6_3/mmc", "property": "optical response and colour of a metal", "method": {"name": "r²SCAN", "program": "dft", "known_error": "In our tests on 21 metals, its reflectance near 633 nm missed the measured one by 4 percentage points in the median, but by 19 to 28 in copper, TiN and AuAl₂, and in an earlier test by 38 in VN."}, "notes": ["The spectrum is that of independent particles, without local fields or spin–orbit coupling. The free electrons' damping isn't calculated, but taken as 0.1 eV. The transitions between bands are smeared by 0.1 eV, and their lifetimes, which would smooth peaks and dips, are left out.", "A reflectance is a flat surface's at normal incidence, and the colour is that of its mirror reflection in daylight. They and ε are means over polarisations. The film is free-standing and has that mean ε, and the sunlight is AM1.5G. The sphere is far smaller than the wavelength, and a value for a range is a mean over photon energy.", "The lowest plasmon is taken as the first energy at which ε₁ rises through zero with an ε₂ under 2, or under 5 if that zero is sharp. The strongest peak of energy loss can lie far higher. Over 8 eV ε₁ often grazes zero, so the plasmon can be many eV wide, and another zero could have counted. Its energy hasn't been tested against measurement."], "structure": {"cell": {"a": 4.43, "c": 5.569}, "sites": [["Nb", "2a", 0, 0, 0], ["Pt", "2c", "1/3", "2/3", 0.25], ["Ga", "2d", "1/3", "2/3", 0.75]], "relaxed_in": "r²SCAN", "starting_structure": "a calculated one from the Alexandria database"}, "values": {"unscreened_plasma_energy_of_free_electrons_eV": 5.4, "least_unscreened_plasma_energy_over_polarisations_eV": 3.9, "polarisation_of_plasmon_and_onset": "along c", "lowest_plasmon_eV": 17.87, "interband_onset_eV": null, "reflectance_percent": {"450 nm": 54, "550 nm": 55, "633 nm": 57, "650 nm": 58}, "permittivity_at_633_nm": {"ε1": -0.84, "ε2": 18}, "interband_ε2": {"0.5 eV": 39, "0.75 eV": 33, "1 eV": 35, "1.25 eV": 40, "1.5 eV": 28, "2 eV": 18, "3 eV": 13, "5 eV": 12}, "plasmonic_quality_−ε1/ε2_at_633_nm": 0.05, "colour_CIELAB": {"L*": 79, "a*": 1, "b*": 1, "C*": 2}, "sunlight_absorbed_by_an_opaque_piece_percent": 39, "daylight_through_a_10_nm_film_percent": 23, "width_of_hyperbolic_range_eV": 0.0, "absorption_of_a_small_sphere_in_water_um2_per_um3": {"400 to 700 nm": 13, "700 to 1350 nm": 4.1}, "mean_interband_ε2_from_800_to_2500_nm": 34}, "ground_state": {"method": "r²SCAN", "program": "dft", "energy_above_hull_meV_per_atom": 84, "magnetic_order": "none"}, "notes_on_the_results": {"notes": ["The free electrons' plasma energy is 5.40 eV (3.9 across c and 7.6 along c). The plasmon is given for light polarised along c, where the crystal conducts best. That polarisation's ε₁ first rises through zero at 3.61 eV, but with an ε₂ of 6.4 that is too damped to count as a plasmon. The lowest zero that is sharp, or has little loss, is the plasmon at 17.87 eV.", "For light polarised along c, the ε₂ of the transitions between bands is already over 1 at 0.3 eV, the lowest energy that is looked at, so no onset is given. A clear window, in which it stays under 1 just above the plasmon, is looked for only where the plasmon lies under 5 eV.", "At 633 nm, by axis, ε is 6.5 + 19i across c and −16 + 17i along c. Depending on the polarisation, it reflects 49% across c and 72% along c, a contrast of 23 points.", "The absorption of a small sphere of it in water has no strong, clear peak between 0.5 and 5 eV, but rises to 42 μm² per μm³ by 5 eV. The sphere's plasmon needs ε₁ near −3.5 and a small ε₂.", "From 0.74 eV to 3.60 eV, ε₁ is negative for one polarisation and positive for another, and that is the widest of several such stretches. But to count as hyperbolic it has to be larger in size than ε₂ in both, and no such range is 0.05 eV wide. Within that stretch it comes nearest at 3.36 eV, where ε is 5.4 + 15i across c and −4.4 + 6.5i along c.", "The remaining notes are on the crystal's structure and ground state.", "The crystal lies 84 meV per atom above another structure of this formula, one from Alexandria in space group F-43m."]}, "run_times": {"this_property": ["r²SCAN single point with independent-particle optics (6 atoms, 800 k-points, 95 bands, k·p interpolation between the k-points): 52 s on 4 vCPUs (AMD EPYC)."]}}